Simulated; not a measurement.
{"formula": "Na2BiCrF8", "space_group": "Cmmm", "property": "effective masses", "method": {"name": "r²SCAN+U without spin–orbit coupling or phonons, as the bare bands' conductivity masses, averaged over each edge's carriers at 300 K", "program": "The DFT code and BoltzTraP2 26.3.1"}, "notes": ["A carrier's mass is the harmonic mean over directions.", "The distance to the next band is the least at one k-point, among the states within 0.1 eV of the edge.", "A density-of-states mass is that of one band with both spins which would hold as many carriers.", "Spin–orbit coupling on its heavy atoms can change the masses markedly.", "The moments are held in their order, which a real crystal may have lost at 300 K. Another order, even of nearly the same energy, can halve or double a heavy mass.", "Values are capped at 50 mₑ. A heavier mass is only rough, and the interpolation's noise can make it far too light.", "These masses can depend strongly on the U, and with the same U two codes differed by a quarter in one of our tests. Real carriers in such a crystal may hop as small polarons, which are left out.", "Coordinates of k are in the reciprocal axes of the conventional cell.", "The remaining notes are on the crystal's structure and ground state.", "In our tests on five chlorides and bromides, the gap in r²SCAN with a U was up to 1.5 eV too narrow. We have tested no fluoride, whose gap may be several eV too narrow.", "With spin–orbit coupling a gap in r²SCAN+U is usually too narrow, so it needn't be nearer the real one than the gap without.", "r²SCAN+U can choose the wrong magnetic order, or give one to a crystal that really has none."], "caution": "Some of these results are doubtful; see the notes after them.", "structure": {"cell": {"a": 7.08, "b": 7.157, "c": 6.775}, "sites": [["Na", "4k", 0, 0, 0.2703], ["Bi", "2b", 0.5, 0, 0], ["Cr", "2c", 0.5, 0, 0.5], ["F", "4g", 0.1899, 0, 0], ["F", "4h", 0.2339, 0, 0.5], ["F", "8n", 0, 0.3187, 0.2854]], "relaxed_in": "r²SCAN+U (U = 1 eV on Cr)", "starting_structure": "a calculated one from the Alexandria database"}, "values": {"electron_mass_mₑ": 2.3, "electron_masses_by_direction_mₑ": {"along c": 1.0, "along b": 3.6, "along a": 30}, "electron_density_of_states_mass_mₑ": 3.6, "effective_density_of_conduction_states_at_300_K_per_cm3": 1.7e+20, "conduction_bottom_at": "zone-boundary point k = (0.5, 0.5, 0.5)", "distance_to_the_next_conduction_band_of_its_spin_eV": 1.09, "distance_to_the_conduction_bottom_of_the_other_spin_eV": 0.5, "hole_mass_mₑ": 45, "hole_masses_by_direction_mₑ": {"along a": 30, "along b": 38, "along c": "over 50"}, "hole_density_of_states_mass_mₑ": 16, "effective_density_of_valence_states_at_300_K_per_cm3": 1.6e+21, "valence_top_at": "zone-boundary point k = (0, 1, 0)", "distance_to_the_next_valence_band_of_its_spin_eV": 0.0, "distance_to_the_valence_top_of_the_other_spin_eV": 0.77}, "ground_state": {"method": "r²SCAN+U", "program": "dft", "energy_above_hull_meV_per_atom": 72, "magnetic_order": "ferromagnetic", "kind_of_order_is_decided_in_this_method": false}, "notes_on_the_results": {"notes": ["Holes, whose edge lies at the zone-boundary point k = (0, 1, 0): 30.1 mₑ along a, 37.9 along b and 130 along c, with a harmonic mean of 44.6. Their density-of-states mass, that of one band with both spins which would hold as many carriers as all their valleys do, is 15.7 mₑ. At the edge's own wavevector, the next band of its spin lies 0.16 eV lower. Among the states within 0.1 eV of the edge, that vertical distance falls to zero. The other spin's edge lies about 0.77 eV lower.", "HSE06 puts the valence top at zone-boundary point k = (0.5, 0.5, 0), so the holes' masses may differ from these.", "The remaining notes are on the crystal's structure and ground state.", "The magnetic order is undecided, since the lowest states are too close to rank with confidence.", "The gap depends on the order: in r²SCAN+U and on the same k-points, another state, with opposed spins and no net moment, has a gap that is 0.16 eV wider."], "on_the_method": {"known_error": "We have no test on magnets or on bands as narrow as its holes', whose masses depend strongly on the functional and the U, and whose real carriers often hop as small polarons."}}, "run_times": {"this_property": ["r²SCAN+U single point with band energies, 6 runs (12 atoms, 256 k-points, spin-polarised): from 11 s (bands at 1 k-point) to 21 s (bands at 293 k-points) on 16 vCPUs (Intel Xeon), summing to 1.7 min.", "BoltzTraP2, band interpolation and Boltzmann transport (12 atoms, 4 bands, 525 irreducible k-points): 9 s on 4 vCPUs (AMD EPYC).", "Together these used 28 vCPU-minutes."]}}